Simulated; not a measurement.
{"reaction": "[Mn(H₂O)₆]³⁺ + NO₃⁻ ⇌ [Mn(NO₃)(H₂O)₅]²⁺ + H₂O", "what": "Binding of NO₃⁻, to give Mn(III) with 1 × nitrate, at a net charge of +2", "ligand": {"name": "nitrate", "as_a_neutral_molecule": "HNO₃", "SMILES_without_its_movable_protons,_and_with_its_donors_numbered": "[O-:1][N+]([O-:2])=[O:3]"}, "about": "An equilibrium in water at 25 °C and infinite dilution, of the sort that decides what wet etches, cleans and polishes dissolve and keep in solution. A complex here has one central atom, and is given in its lowest form found, with whatever number of bound waters that has. Ions and ligands are crossed to fill series, so many of these species would really precipitate, polymerise or react further, or form too slowly to be seen, and none of that is considered.", "series": ["Binding of NO₃⁻, to give M(III) with 1 × nitrate, at a net charge of +2", "Binding of L, with a charge of −1, to give Mn(III) with 1 × L, at a net charge of +2", "Binding of NO₃⁻, to give Mn(III) with n × nitrate, at a net charge of +3 − n"], "method": {"solvent": "There are two models of the water, both inside a continuum. The fuller one gives each solute 12 explicit outer waters, beyond any that are bound to its centre. The other has no outer waters. The continuum has no hydrogen bonds, and hydrates small or highly charged ions too weakly, so without outer waters a reaction that neutralises charge is often too favourable by many powers of ten.", "structures": "The learned potential OrbMol-v2, with a cheap continuum and corrections from DFT, searched the number of bound waters, the donors, the protons' places, the shape and the conformation. The lowest forms were then relaxed in B3LYP-D4 by PySCF, in C-PCM water with SMD's radii, with def2-SVP on H to F, def2-TZVP on heavier atoms (less the main groups' f functions), and diffuse functions on N, chalcogens and halogens. They were ranked by their free energy in ωB97M-V, the main method, less 8 kJ/mol for each bound water, which is our estimate of its gain from outer waters. The lowest was given outer waters, as were any close second and any likely form with one or two more bound waters, which may last only among outer ones. The lowest of those was then taken, by that method and the potential's vibrations, or by DFT's own where those were in doubt. It's used in every method. The model with no outer waters uses the form from which that cluster was begun, which needn't be its own lowest. Except under its clusters, a species is described below as it is with no outer waters.", "outer_waters": "The learned potential searched about 250 arrangements of the outer waters on that form, and B3LYP-D4 relaxed the whole of the likeliest cluster in which the solute keeps its protons and ligands. Its vibrations are from one-sided differences of DFT's forces, less the potential's estimate of their anharmonic error. A solute X has the chemical potential of X(H₂O)₁₂, less that of (H₂O)₁₂ at a twelfth of the liquid's concentration. One minimum so stands for the liquid's many arrangements. Bound waters may come off as it relaxes, which leaves more than 12 outer ones, and those further ones are subtracted at water's own chemical potential. The solute's conformation isn't searched again among the waters, so it may keep an inner hydrogen bond that they would really open. A free ligand, or an ion with only water's ligands, usually has the mean of two or three independent searches. Any CCSD(T) value with outer waters is ωB97M-V's, plus what CCSD(T) changes in the reaction without them, in which each proton is for this counted as H₃O⁺ less H₂O. There is none if a species has another form among the waters.", "free_energies": "All methods share the terms for nuclear motion: a rigid rotor with B3LYP-D4's unscaled harmonic vibrations, from differences of its forces, with Grimme's free-rotor entropy for modes under about 100 cm⁻¹. Small imaginary wavenumbers, which waters' nearly free turns often give, count as real. The terms include the spin's multiplicity and the symmetry number, which for a complex and its clusters is that of its donors on the nearest ideal polyhedron, halved if it's chiral and its ligand isn't. A linear complex has the whole molecule's, if that is larger. Other forms, conformers and orbital degeneracy aren't counted. Solutes are at 1 mol/L, and water is the pure liquid.", "stand_ins": "So it searched again, with a closed-shell element standing in for the centre, for the forms of [Mn(HNO₃)(OH)(H₂O)₄]²⁺. DFT relaxed both results with the real element, and the second was taken if it was clearly lower or a new form.", "energies": "Final energies are single points by PySCF, in the def2-TZVPD basis with density fitting, in SMD's continuum of water at 25 °C, with SMD18's radii for Br and I and at least 2 Å for each metal. Elements past Kr have def2's scalar-relativistic core potentials, and there is no other relativity, no spin–orbit coupling and no counterpoise correction. The second continuum is C-PCM, with 1.2 times the van der Waals radii (1.32 Å for H, and at least 2.4 Å for metals) and no surface tensions. The values in a vacuum are on the same structures. There most ions with two or more negative charges don't bind their last electrons, which only the basis holds in. Open shells are unrestricted. Several fillings of the centre's open shell were tried where its levels lie close.", "water": "With outer waters, a water molecule's chemical potential is the step from (H₂O)₁₂ to (H₂O)₁₃, by the means of about 16 searches of each. Without them, it's that of one molecule in the continuum, at 55.34 mol/L.", "properties": "Charges, spins and Wiberg's bond orders are of ωB97M-V's orbitals in SMD, in intrinsic atomic orbitals that are built on the free atoms' Hartree–Fock orbitals. The frontier levels are that calculation's too, where the lowest empty one is often a diffuse state, and the dipole is about the centre of mass.", "tests": "Of 464 species that were searched again with twice the starts, 13 came out over 14 kJ/mol lower with outer waters, which is 2.5 powers of ten in a constant, and 13 as much higher. The largest fall was 25 kJ/mol. Of 925 searches of outer waters on ions that had several, 1 ended over 25 kJ/mol above their middle one, or the lower of two. Such a stray is left out, but wouldn't be noticed in a complex with a ligand, which nearly always has only one. In 189 reactions with no outer waters, ωB97M-V/def2-QZVPPD was 2.9 kJ/mol from the main method on average (4.2% of their free energies' mean size). In 189 reactions with no outer waters, ωB97M-V by Psi4 was 0.9 kJ/mol from the main method on average (1.3% of their free energies' mean size).", "runs": "The runs below include those on rival forms, whose warnings needn't apply to the forms that are used."}, "results": [{"model": "with 12 outer waters", "equation": "[Mn(H₂O)₆]³⁺ + NO₃⁻ ⇌ [Mn(NO₃)(H₂O)₅]²⁺ + H₂O", "known_error": "Against 553 binding constants that were measured, or follow from measured constants, ωB97M-V's values with 12 outer waters were 2.5 powers of ten off on average (50% of their mean size), with a mean error of +1.8. The other methods' average misses were: PBE0-D3(BJ) 3.3, r²SCAN-D4 2.9, CCSD(T) 2.5 (on 131). Between like-charged cases that differ only in the ion or the ligand, the 2741 changes were off by 67% of their measured mean size, and 92% of the 1754 of a power of ten or more had the right sign. Within one oxidation state, the 2708 changes were off by 67% of their measured mean size, and 92% of the 1736 of a power of ten or more had the right sign. The check of ωB97M-V, whose marks were 2 powers of ten, 50% and 85%, was missed. For the 270 with a ligand that we class, like this one, as binding by one donor, the mean error was +0.3, with a standard deviation of 1.9. For the 51 with this case's charges, the mean error was +0.3, with a standard deviation of 2.1. For the 4 with this ion, the mean error was −0.1. For the 27 with this ligand, the mean error was +0.6, with a standard deviation of 1.5.", "scatter": "Independent searches of one solute's outer waters scatter by about 6 kJ/mol, which here is a standard deviation of about 1.3 in the value.", "log₁₀ K of binding": {"ωB97M-V": -0.5, "PBE0-D3(BJ)": 0.3, "r²SCAN-D4": 0.1}, "agreement": "The 3 methods differ in sign, and span 0.8. They share the structures and the model of the water, whose errors aren't in that spread."}, {"model": "with no outer waters", "equation": "[Mn(H₂O)₆]³⁺ + NO₃⁻ ⇌ [Mn(HNO₃)(OH)(H₂O)₄]²⁺ + H₂O", "known_error": "Against 553 binding constants that were measured, or follow from measured constants, ωB97M-V's values with no outer waters were 9.3 powers of ten off on average (185% of their mean size), with a mean error of +9.3. The other methods' average misses were: PBE0-D3(BJ) 10.0, r²SCAN-D4 10.1, LC-ωPBE-D3(BJ) 10.4, CCSD(T) 9.1 (on 188). Between like-charged cases that differ only in the ion or the ligand, the 2741 changes were off by 121% of their measured mean size, and 93% of the 1754 of a power of ten or more had the right sign. Within one oxidation state, the 2708 changes were off by 120% of their measured mean size, and 93% of the 1736 of a power of ten or more had the right sign. The check of ωB97M-V, whose marks were 2 powers of ten, 50% and 85%, was missed. For the 270 with a ligand that we class, like this one, as binding by one donor, the mean error was +6.9, with a standard deviation of 5.1. For the 51 with this case's charges, the mean error was +10.5, with a standard deviation of 5.4. For the 4 with this ion, the mean error was +18.1. For the 27 with this ligand, the mean error was +2.0, with a standard deviation of 1.7.", "log₁₀ K of binding": {"ωB97M-V": 4.2, "PBE0-D3(BJ)": 5.2, "r²SCAN-D4": 6.9, "LC-ωPBE-D3(BJ)": 4.4}, "agreement": "The 4 methods agree in sign, and span 2.7, or 64% of ωB97M-V's value. They share the structures and the model of the water, whose errors aren't in that spread.", "in_another_continuum": {"ωB97M-V in C-PCM": 10.8}}], "free_energy's_parts_kJ_per_mol": {"ωB97M-V energy in a vacuum": -1235.4, "ωB97M-V SMD solvation": 1208.3, "B3LYP-D4 nuclear motion, with spin and symmetry": 2.9, "total with no outer waters": -24.2, "ωB97M-V change to the model with outer waters": 27.1, "total with 12 outer waters": 2.9}, "species": [{"species": "[Mn(H₂O)₆]³⁺", "spin": "quintet", "spins_tried": ["quintet"], "ωB97M-V_⟨S²⟩": 6.028, "coordination_number": 6, "shape": "octahedral", "bonds_to_the_centre": [{"donor": "H₂O", "B3LYP-D4_lengths_Å": [1.959, 1.96, 1.96, 1.968, 2.158, 2.159], "ωB97M-V_bond_orders": [0.37, 0.37, 0.37, 0.36, 0.2, 0.19]}], "ωB97M-V_charges_e": {"Mn": 1.8, "H₂O, on average": 0.2}, "ωB97M-V_spin_on_the_centre": 3.86, "most_positive_proton": {"on": "O", "ωB97M-V_charge_e": 0.467, "B3LYP-D4_bond_length_Å": 0.977}, "ωB97M-V_levels_eV": {"highest filled": -11.719, "lowest empty": -2.936}, "ωB97M-V_dipole_D": 3.14, "ωB97M-V_SMD_solvation_energy_kJ_per_mol": -1987.3, "B3LYP-D4_zero_point_energy_kJ_per_mol": 394.2, "symmetry_number": 24, "searched": {"relaxations by the learned potential": 264, "constitutions ranked by DFT": 7, "forms that DFT began to relax": 6}, "its_clusters_with_outer_waters": [{"hydrogen_bonds_given_to_the_outer_waters": 12, "hydrogen_bonds_taken_from_them": 2, "ωB97M-V_charge_on_them_e": 1.04, "B3LYP-D4_bonds_to_the_centre_Å": {"H₂O": [1.926, 1.937, 1.943, 1.98, 2.192, 2.28]}, "ωB97M-V_chemical_potential_less_that_with_no_outer_waters_kJ_per_mol": -107.9}, {"hydrogen_bonds_given_to_the_outer_waters": 11, "hydrogen_bonds_taken_from_them": 2, "ωB97M-V_charge_on_them_e": 0.99, "B3LYP-D4_bonds_to_the_centre_Å": {"H₂O": [1.933, 1.938, 1.944, 1.977, 2.217, 2.255]}, "ωB97M-V_chemical_potential_less_that_with_no_outer_waters_kJ_per_mol": -108.4}, {"hydrogen_bonds_given_to_the_outer_waters": 12, "hydrogen_bonds_taken_from_them": 1, "ωB97M-V_charge_on_them_e": 1.03, "B3LYP-D4_bonds_to_the_centre_Å": {"H₂O": [1.927, 1.945, 1.957, 1.99, 2.166, 2.262]}, "ωB97M-V_chemical_potential_less_that_with_no_outer_waters_kJ_per_mol": -102.8}]}, {"species": "NO₃⁻", "spin": "singlet", "ωB97M-V_most_negative_donor's_charge_e": -0.6, "ωB97M-V_levels_eV": {"highest filled": -9.76, "lowest empty": 1.329}, "ωB97M-V_dipole_D": 0.0, "ωB97M-V_SMD_solvation_energy_kJ_per_mol": -255.6, "B3LYP-D4_zero_point_energy_kJ_per_mol": 36.6, "symmetry_number": 6, "searched": {"relaxations by the learned potential": 132, "constitutions ranked by DFT": 1, "forms that DFT began to relax": 1}, "its_clusters_with_outer_waters": [{"hydrogen_bonds_given_to_the_outer_waters": 0, "hydrogen_bonds_taken_from_them": 5, "ωB97M-V_charge_on_them_e": -0.22, "ωB97M-V_chemical_potential_less_that_with_no_outer_waters_kJ_per_mol": 8.0}, {"hydrogen_bonds_given_to_the_outer_waters": 0, "hydrogen_bonds_taken_from_them": 5, "ωB97M-V_charge_on_them_e": -0.22, "ωB97M-V_chemical_potential_less_that_with_no_outer_waters_kJ_per_mol": 6.3}, {"hydrogen_bonds_given_to_the_outer_waters": 0, "hydrogen_bonds_taken_from_them": 6, "ωB97M-V_charge_on_them_e": -0.24, "ωB97M-V_chemical_potential_less_that_with_no_outer_waters_kJ_per_mol": 8.5}]}, {"species": "[Mn(HNO₃)(OH)(H₂O)₄]²⁺", "spin": "quintet", "spins_tried": ["quintet"], "ωB97M-V_⟨S²⟩": 6.042, "coordination_number": 6, "shape": "octahedral", "opposite_each_other": ["H₂O and H₂O", "H₂O and O of HNO₃", "H₂O and OH"], "bonds_to_the_centre": [{"donor": "O of HNO₃", "B3LYP-D4_lengths_Å": [2.327], "ωB97M-V_bond_orders": [0.13]}, {"donor": "OH", "B3LYP-D4_lengths_Å": [1.822], "ωB97M-V_bond_orders": [0.67]}, {"donor": "H₂O", "B3LYP-D4_lengths_Å": [1.982, 2.02, 2.022, 2.137], "ωB97M-V_bond_orders": [0.3, 0.3, 0.29, 0.21]}], "ωB97M-V_charges_e": {"Mn": 1.74, "HNO₃": -0.09, "H₂O, on average": 0.18, "OH": -0.36}, "ωB97M-V_spin_on_the_centre": 3.89, "the_ligands'_movable_protons_are_on": {"O": 1}, "most_positive_proton": {"on": "O", "ωB97M-V_charge_e": 0.461, "B3LYP-D4_bond_length_Å": 0.975}, "ωB97M-V_levels_eV": {"highest filled": -11.327, "lowest empty": -2.125}, "ωB97M-V_dipole_D": 19.47, "ωB97M-V_SMD_solvation_energy_kJ_per_mol": -1003.8, "B3LYP-D4_zero_point_energy_kJ_per_mol": 367.9, "symmetry_number": 1, "searched": {"relaxations by the learned potential": 352, "constitutions ranked by DFT": 21, "forms that DFT began to relax": 18}, "other_forms": [{"form": "[Mn(NO₃)(H₂O)₅]²⁺", "spin": "quintet", "shape": "octahedral", "donors": {"O of NO₃": 1, "H₂O": 5}, "free_energy_above_it_with_no_outer_waters_kJ_per_mol": {"ωB97M-V": -11.0, "PBE0-D3(BJ)": -7.7, "r²SCAN-D4": -10.1, "LC-ωPBE-D3(BJ)": -6.7}}, {"form": "[Mn(NO₃)(H₂O)₄]²⁺", "spin": "quintet", "shape": "octahedral", "donors": {"O of NO₃": 2, "H₂O": 4}, "free_energy_above_it_with_no_outer_waters_kJ_per_mol": {"ωB97M-V": 9.8, "PBE0-D3(BJ)": 11.2, "r²SCAN-D4": 10.5, "LC-ωPBE-D3(BJ)": 9.4}}], "B3LYP-D4_harmonic_wavenumbers_cm⁻¹": "31 47 76 84 86 103 115 120 124 144 150 162 179 229 238 268 279 308 347 391 397 412 418 454 484 519 581 607 680 716 720 735 795 809 873 1036 1100 1292 1516 1569 1577 1585 1634 1711 2095 3698 3700 3710 3725 3733 3773 3774 3786 3809", "B3LYP-D4_atoms_Å": "Mn 0.000 0.000 0.000; O 2.298 -0.288 0.221; N 2.961 -1.334 0.175; O 4.156 -1.385 0.316; O 2.330 -2.474 -0.042; O -0.010 -0.164 2.015; O -2.122 0.248 0.011; O 0.310 0.288 -1.976; O -0.064 -1.798 -0.291; O 0.300 1.943 0.248; H -2.462 1.141 -0.166; H -0.035 2.566 -0.423; H 0.041 1.136 -2.373; H 0.666 -0.749 2.402; H -0.655 -2.280 0.315; H 0.081 2.315 1.122; H 1.292 -2.268 -0.145; H -2.638 -0.355 -0.551; H -0.014 -0.417 -2.565; H -0.861 -0.417 2.418", "its_clusters_with_outer_waters": [{"its_form_in_this_cluster": {"form": "[Mn(NO₃)(H₂O)₅]²⁺", "spin": "quintet", "shape": "octahedral", "donors": {"O of NO₃": 1, "H₂O": 5}}, "hydrogen_bonds_given_to_the_outer_waters": 9, "hydrogen_bonds_taken_from_them": 1, "ωB97M-V_charge_on_them_e": 0.83, "B3LYP-D4_bonds_to_the_centre_Å": {"O of NO₃": [2.259], "H₂O": [1.93, 1.944, 1.956, 1.962, 2.223]}, "ωB97M-V_chemical_potential_less_that_with_no_outer_waters_kJ_per_mol": -80.7}], "the_first_cluster's_B3LYP-D4_atoms_Å": "Mn 0.000 0.000 0.000; O 2.023 -0.429 0.908; N 2.834 -1.328 0.519; O 4.039 -1.191 0.748; O 2.400 -2.336 -0.080; O -0.854 0.134 1.741; O -1.951 0.308 -1.020; O 0.846 -0.105 -1.732; O -0.235 -1.940 0.086; O 0.369 1.926 0.059; H -2.609 0.843 -0.512; H 0.426 2.328 -0.855; H 0.817 0.789 -2.195; H -1.651 -0.497 1.837; H -1.032 -2.329 -0.374; H -0.313 2.423 0.609; H 0.616 -2.397 -0.126; H -1.903 0.735 -1.916; H 0.424 -0.811 -2.353; H -1.169 1.064 1.939; O -0.205 -1.879 -3.236; H -0.639 -1.413 -3.996; H -0.929 -2.285 -2.733; O -2.640 -2.325 -0.816; H -3.096 -2.864 -1.479; H -2.627 -1.395 -1.142; O 2.861 0.441 -4.502; H 2.824 1.408 -4.331; H 2.507 0.032 -3.696; O -3.757 1.878 0.330; H -4.402 1.404 0.879; H -4.286 2.447 -0.251; O 2.585 3.210 -4.145; H 3.296 3.718 -3.723; H 2.390 3.682 -4.971; O -1.216 -0.397 -5.268; H -0.406 -0.184 -5.813; H -1.868 -0.769 -5.882; O 1.078 0.111 -6.559; H 1.095 0.944 -7.054; H 1.738 0.231 -5.829; O 0.544 2.372 -2.520; H -0.311 2.268 -3.003; H 1.213 2.770 -3.124; O -1.513 2.688 1.676; H -2.401 2.610 1.258; H -1.546 3.407 2.358; O -2.838 -1.530 1.890; H -2.936 -1.904 0.987; H -3.687 -1.103 2.086; O -1.836 1.514 -3.456; H -2.610 2.037 -3.714; H -1.688 0.855 -4.183; O -1.513 4.633 3.568; H -1.559 5.529 3.199; H -2.263 4.582 4.181"}], "run_times": ["a search by a learned potential (OrbMol-v2, with a cheap continuum), with single points by B3LYP-D4 in C-PCM water in PySCF, 3 runs (3 to 22 atoms): 18 to 271 s each on 8 vCPUs (AMD EPYC).", "relaxation of the likeliest forms by B3LYP-D4 in C-PCM water, in PySCF, 4 runs (17 to 22 atoms): 289 to 1,908 s each on 8 vCPUs (AMD EPYC, Intel Xeon).", "a search by a learned potential (OrbMol-v2, with a cheap continuum), with single points and forces by B3LYP-D4 in C-PCM water in PySCF, 2 runs (22 to 23 atoms): 179 to 659 s each on 8 vCPUs (AMD EPYC, Intel Xeon).", "relaxation of the likeliest forms by B3LYP-D4 in C-PCM water, in PySCF, 2 runs (3 to 4 atoms): 17 to 21 s each on 4 vCPUs (AMD EPYC).", "vibrations by B3LYP-D4 in C-PCM water, in PySCF, 2 runs (3 to 4 atoms): 5 to 14 s each on 4 vCPUs (AMD EPYC, Intel Xeon).", "def2-TZVPD single points in PySCF, in four functionals in SMD water, and in ωB97M-V also in C-PCM and a vacuum, 8 runs (3 to 20 atoms): 11 to 1,312 s each on 4 vCPUs (AMD EPYC, Intel Xeon).", "vibrations by B3LYP-D4 in C-PCM water, in PySCF, 4 runs (17 to 20 atoms): 330 to 668 s each on 16 vCPUs (AMD EPYC, Intel Xeon).", "a search of outer waters by a learned potential (OrbMol-v2, with a cheap continuum), 8 runs (40 to 56 atoms): 620 to 1,558 s each on 32 vCPUs (AMD EPYC, Intel Xeon).", "relaxation with outer waters by B3LYP-D4 in C-PCM water, in PySCF, 6 runs (40 to 55 atoms): 320 to 1,236 s each on 16 vCPUs (AMD EPYC, Intel Xeon).", "vibrations with outer waters by B3LYP-D4 in C-PCM water, in PySCF, 16 runs (40 to 56 atoms): 1,091 to 2,830 s each on 32 vCPUs (AMD EPYC, Intel Xeon).", "def2-TZVPD single points in PySCF, in three functionals in SMD water, 3 runs (55 atoms): 1,295 to 1,653 s each on 16 vCPUs (AMD EPYC).", "def2-TZVPD single points in PySCF, in three functionals in SMD water, 3 runs (40 atoms): 1,095 to 1,129 s each on 8 vCPUs (Intel Xeon).", "a search by a learned potential (OrbMol-v2, with a cheap continuum and a closed-shell stand-in for the centre), with single points and forces by B3LYP-D4 in C-PCM water in PySCF (20 atoms): 479 s on 8 vCPUs (AMD EPYC).", "relaxation with outer waters by B3LYP-D4 in C-PCM water, in PySCF, 2 runs (56 atoms): 1,445 to 1,489 s each on 32 vCPUs (AMD EPYC).", "def2-TZVPD single points in PySCF, in three functionals in SMD water, 2 runs (56 atoms): 1,208 to 1,218 s each on 32 vCPUs (AMD EPYC)."]}